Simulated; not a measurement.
{"formula": "Sr2GaTaO6", "space_group": "I4/m", "property": "spin–orbit splittings at the band edges", "method": {"name": "r²SCAN with spin–orbit coupling", "program": "dft", "known_error": "In our tests on 11 semiconductors with no atom heavier than tellurium, r²SCAN's split-off energies were typically 5% under the measured ones (in Carrier and Wei, arXiv:cond-mat/0403409), while its gaps are usually too narrow, and its spin splittings have had only one test against measurement (Sakano et al., arXiv:1205.3005)."}, "notes": ["The bands, and so the gap, were made self-consistent with spin–orbit coupling, with no atom moved.", "The crystal has an inversion, which with time reversal keeps every level twofold, so no band's spins are split.", "The remaining notes are on the crystal's structure and ground state.", "In a wide-gap oxide of Ti, V, Nb, Ta, Mo or W, the gap in r²SCAN is typically 0 to 15% below the measured edge of absorption, by our tests.", "With spin–orbit coupling a gap in r²SCAN is usually too narrow, so it needn't be nearer the real one than the gap without."], "structure": {"cell": {"a": 5.561, "c": 7.927}, "sites": [["Sr", "4d", 0, 0.5, 0.25], ["Ga", "2a", 0, 0, 0], ["Ta", "2b", 0, 0, 0.5], ["O", "4e", 0, 0, 0.2502], ["O", "8h", 0.2222, 0.2777, 0]], "relaxed_in": "r²SCAN", "starting_structure": "a measured one from the Crystallography Open Database"}, "values": {"r²SCAN_gap_without_the_coupling_eV": 4.61, "r²SCAN_gap_with_the_coupling_eV": 4.5, "valence_top_at": "Γ", "conduction_bottom_at": "Γ", "valence_spin_splitting_meV": 0, "valence_spin_splitting_coefficient_α_eV_Å": 0, "conduction_split_off_energy_eV": 0.36, "conduction_spin_splitting_meV": 0, "conduction_spin_splitting_coefficient_α_eV_Å": 0}, "ground_state": {"method": "r²SCAN", "program": "dft", "energy_above_hull_meV_per_atom": 0, "magnetic_order": "none"}, "notes_on_the_results": {"notes": ["Without the coupling, the valence edge at Γ has three levels within 180 meV. With it, the second pair of levels there lies 12 meV lower than the first, and the third 186 meV lower. The closest fit to one threefold level has a split-off energy of 19 meV. That doesn't count as a value, since unrelated levels can fit so small an energy by chance.", "Without the coupling, the conduction edge at Γ has three levels within 93 meV. With it, the second pair of levels there lies 54 meV higher than the first, and the third 396 meV higher. That fits one threefold level which the crystal field has split, with a split-off energy of 360 meV, though the levels' orbitals weren't examined."]}, "run_times": {"this_property": ["r²SCAN+SOC single point with band energies (10 atoms, 4×4×4 k-mesh, with a search for the band edges): 23 s on 16 vCPUs (AMD EPYC)."]}}